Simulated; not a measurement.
{"formula": "Pb3ZrTi2O9", "space_group": "Cm", "property": "point defect", "of": {"defect": "Nb on Zr's site"}, "method": {"name": "r²SCAN supercell at one k-point, searched from several starting structures in PBEsol, relaxed in VASP, given its energies by single points in our DFT code, corrected for its size, and set against HSE06's band edges", "program": "VASP 6.6.1 for the supercells' structures, with our DFT code for their energies, our DFT code for the band edges and the permittivity, our DFT code for the search for higher spins, and pydefect 0.10.1 for the correction", "known_error": "Twenty donors' levels were 0.15 eV from measured ones on average, but the seven deeper than 0.1 eV were 0.4 off and the worst 1.4; formation energies were 0.5 eV off for Schottky and Frenkel pairs, nearly all in halides, and a like calculation of neutral oxygen vacancies was 0.8 eV off. All those tests but the oxygen vacancies' had VASP's energies for the supercells, and not our DFT code's. For those energies the cells weren't relaxed again in our DFT code, which would usually change the energies only slightly. A capture's relaxation and emission peak are more sensitive to that."}, "notes": ["Charges from +1 to −1 were calculated, in a supercell of 90 atoms whose images lie 10.3 Å apart. There, at one mean-value k-point, away from Γ, VASP relaxed ten defect structures with PBEsol, and then, with r²SCAN, the best at each charge that the defect held. A relaxation stops, often at its first step in the second functional, once it is predicted to gain under 4 meV more in the first or 8 meV in the second, and that gain is counted. One that runs out of steps may have up to 50 meV left. The size correction (after Kumagai and Oba) uses a static permittivity of 22 to 172 by axis.", "Only the nearest neighbours are listed, so longer bonds may be left out. In such a compound of Pb and Ti, HSE06's gap may be too wide as well as too narrow, and the levels' depths err with it. The edges' error also passes into the formation energies of charged states, and of those with a shallow or localised carrier.", "The remaining notes are on the crystal's structure and ground state.", "The gap in r²SCAN is typically 20 to 30% too narrow, by our tests."], "caution": "Some of these results are doubtful; see the notes after them.", "structure": {"cell": {"a": 10.277, "b": 5.603, "c": 7.035, "beta": 85.87}, "sites": [["Pb", "2a", 0, 0, 0], ["Pb", "2a", 0.3346, 0, 0.3257], ["Pb", "2a", 0.6577, 0, 0.6918], ["Zr", "2a", 0.976, 0, 0.4957], ["Ti", "2a", 0.3055, 0, 0.8242], ["Ti", "2a", 0.6511, 0, 0.1651], ["O", "2a", 0.1192, 0, 0.6615], ["O", "2a", 0.4409, 0, -0.0332], ["O", "2a", 0.7878, 0, 0.3039], ["O", "4b", 0.0345, 0.2623, 0.297], ["O", "4b", 0.1962, 0.2527, -0.0254], ["O", "4b", 0.358, 0.2449, 0.6414]], "relaxed_in": "r²SCAN", "starting_structure": "a calculated one from the Materials Project"}, "values": {"host_band_gap_eV": 3.38, "stable_charges": [1, 0], "further_charges_may_be_stable": true, "transition_levels": [{"charges": "+1/0", "above_valence_band_eV": 2.83, "below_conduction_band_eV": 0.55}], "formation_energy_with_fermi_level_at_valence_band_top_eV": {"+1": -2.13, "0": 0.7}, "formation_energy_with_fermi_level_in_mid_gap_eV": -0.44, "growth_for_these_energies": {"favours_the_defect": "most", "chemical_potentials_from_elements_at_0_K_eV": {"Nb": -4.46, "Zr": -6.24}, "in_equilibrium_with": ["the phases into which the crystal would decompose, in its place", "elemental Pb", "solid PbO from the Materials Project", "solid ZrO₂ from the Materials Project", "solid Pb₁₄Nb₁₀O₃₉ from the Materials Project"]}, "unpaired_electrons": {"+1": 0, "0": 1}, "capture_of_a_carrier": {"charge_before": 0, "captures": "hole", "zero_phonon_line_eV": 2.83, "relaxation_energy_eV": 0.37, "mean_phonon_energy_meV": 71, "huang_rhys_factor": null, "classical_barrier_to_nonradiative_capture_eV": null, "emission_peak_if_radiative_eV": 2.46, "emission_width_at_300_K_eV": 0.41}}, "ground_state": {"method": "r²SCAN", "program": "our DFT code", "energy_above_hull_meV_per_atom": 20, "magnetic_order": "none"}, "notes_on_the_results": {"notes": ["Aligned by the mean electrostatic potential, HSE06's valence-band top lies 0.40 eV below r²SCAN's, and its conduction-band bottom 0.51 eV above r²SCAN's, whose gap is 2.48 eV with the supercell's settings. These values leave out spin–orbit coupling, which narrows the ground state's gap by 0.03 eV. Unless it is said below, a deep level stays put while those edges move, so its depth changes by that edge's shift.", "The formation energies and levels are from single points in our DFT code with r²SCAN, at the same k-point, on the structures that VASP relaxed: the perfect cell's and the defect's at charges of +1, 0 and −1, and also as the trapped electron distorts it. The elements' energies are our DFT code's too, as the chemical potentials are. The structures, the spins, the orbitals that decide which states count and the relaxation that follows a capture are VASP's. So are r²SCAN's own gap and band edges above.", "At a charge of +1, it has 5 O at 1.84 to 2.02 Å, where Zr had 5 O at 1.94 to 2.09 Å. At a charge of 0, with one unpaired electron and 70% of the atoms' spin on one Nb and four Ti, it has 5 O at 1.84 to 2.04 Å, where Zr had 5 O at 1.94 to 2.09 Å.", "These energies put the crystal 20 meV per atom above its competing phases of other formulas, which is within the functional's error, so it is taken as level with them, which narrows the chemical potentials' range or fixes them.", "Where a closed shell's last filled and first empty orbitals lay close in energy and were at least partly localised, our DFT code relaxed it in r²SCAN both without spin and as a triplet. For the charge of −1, where they lay 0.03 eV apart, the triplet puts an electron into the conduction band, and so isn't counted as a state of the defect; its total energy is 0.15 eV lower than the closed shell's. With the true, wider gap the defect might hold such a triplet, so the spin at −1 is unsure in r²SCAN. No state with opposed spins and no net moment was sought.", "For the charge of −1 the higher spin is passed over only for how its spread carriers are counted. With the true, wider gap the defect might hold them otherwise than in r²SCAN, and that spin might then be the lower. So the energy at a charge of −1 turns on that, and isn't settled.", "At a charge of 0 the defect can capture a hole from the valence-band top, which frees 2.83 eV. The atoms then move, by 1.6 amu^½ Å in mass-weighted distance, and give 0.37 eV to phonons, so the emission peaks at 2.46 eV. Of that relaxation, 0.25 eV is the correction for the cell's size, mostly for the ions' polarisation beyond it. The motion and its forces are only those within the cell. By the forces that set off that motion, the phonons' mean energy is 71 meV. That makes the band 0.38 eV wide at half its height in the cold, and 0.41 eV at 300 K. The classical barrier to capture and the Huang–Rhys factor are too sensitive to the small forces that were left on the initial structure to be given. Any error in HSE06's gap passes into these energies. Stiff modes rule the phonons' mean energy, so a Huang–Rhys factor made from it would be a lower bound. This isn't the light of a transition within Nb's own d or f shells, which wasn't calculated. In our tests in GaN, this method's emission peaks were 0.15 to 0.9 eV too low.", "Where Nb has a partly filled d or f shell, its levels are less sure, since r²SCAN misplaces such a shell. At a charge of −1 the extra electrons spread widely from each of the search's usual starting structures that settled in PBEsol, whose conduction band lies too low. So four distorted starting structures were relaxed again at a k-point where that band lies 0.19 eV higher. None gave a settled structure with those electrons localised in the gap. A DX centre isn't ruled out.", "This method gives each carrier all of its band edge's move from r²SCAN to HSE06, or none of it, though a carrier may really take a part. Carriers in a wide orbital are given all of it, which raises the calculated state by 1.0 eV at a charge of −1, and may be too much. So the energy at a charge of −1 turns on that, and isn't settled.", "These numbers aren't settled, and are only for information. With the Fermi level at the valence-band top, the formation energy came out at 4.80 eV at a charge of −1.", "O₂ is taken as no richer than at 1000 K and 1 bar, and all else is at 0 K. With the Fermi level less than 2.13 eV above the valence-band top its energy is below zero, so it would form until it had pushed the Fermi level back."]}, "run_times": {"this_property": ["Our DFT code, r²SCAN single point (15 atoms, 48 k-points): 14 s on 4 vCPUs (Intel Xeon).", "Our DFT code, HSE06 single point with band energies (15 atoms, 48 k-points, bands at 4 k-points): 63 s on 16 vCPUs (AMD EPYC).", "Our DFT code, r²SCAN single point with band energies (15 atoms, 90 k-points, bands at 4 k-points): 22 s on 4 vCPUs (Intel Xeon).", "Our DFT code, r²SCAN DFPT Γ-point phonons, permittivity and Born charges with their ground state (15 atoms, 48 k-points, further k-points of its own for the field's response): 40 s on 16 vCPUs (AMD EPYC).", "Our DFT code, r²SCAN DFPT Γ-point phonons with their ground state (15 atoms, 240 k-points): 98 s on 16 vCPUs (AMD EPYC).", "pydefect, finite-size charge corrections, 22 runs: 2 to 4 s each on 4 vCPUs (AMD EPYC), summing to 68 s.", "Our DFT code, r²SCAN relaxation of a supercell's atoms, to compare its spins, 2 runs (90 atoms, 1 k-point, 4 steps): 1.7 min and 11 min (spin-polarised) on 4 vCPUs (Intel Xeon).", "Our DFT code, r²SCAN single point, 5 runs (90 atoms, 1 k-point): from 29 s to 2.5 min (spin-polarised) on 4 vCPUs (Intel Xeon), summing to 7.0 min.", "Our DFT code, r²SCAN single point with band energies (15 atoms, 90 k-points, bands at 16 k-points): 23 s on 4 vCPUs (Intel Xeon).", "Its runs, timed or not, include those on the perfect crystal, and any on an element, but not those behind its hull of competing phases."]}}